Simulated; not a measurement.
{"what": "Modifying a surface, as before an etch: added Br, on bare Ir(111)", "coverage": "3 Br atoms in the cell, which is 3.9 per nm², or 1/4 for each (1×1) cell of the unreconstructed face", "series": "The coverage changes, through 1, 3, 4, 6, 9 and 12 in the cell.", "method": "Plane-wave PAW DFT in our DFT code, with a smooth cutoff centred on 570 eV, a shifted 4×4 mesh, a dipole correction, and Gaussian smearing of 0.2 eV, extrapolated to zero. Slabs and gases were relaxed in r²SCAN+rVV10. RPBE and rev-vdW-DF2 are single points on the r²SCAN+rVV10 structures and lattice, and of those only rev-vdW-DF2 has dispersion. The cell keeps the untreated lattice, so a modified layer can be strained. Energies have no zero-point, thermal or spin–orbit terms, and none is a barrier. Each slab's energy had a search for lower electronic states, spin-polarised ones included. Each gas is the lowest of a few shapes, in each functional's own lowest spin, which needn't be the measured ground state.", "starting_surface": "Ir₆₀, over 76.4 Å². The slab was cut from the bulk crystal, with 5 atomic layers. The lowest 2 are held at the bulk's places.", "search": "Basin hopping with short anneals, on the learned potentials PET-MAD-XS and PET-MAD-S (1.6), which have no spin, tried 8,402 structures, with the added atoms on the surface, in its bonds and beneath it. The lowest structures with other added elements were also tried here, first on a learned potential. The surface's own atoms could move, but none was added or lost. A structure didn't count if a molecule had come off, if two like added atoms had bonded, if one lay among the held atoms, or if it stood over 6 Å above the starting top. DFT calculated 16 of them and relaxed 8, with PET-MAD-S choosing the optimiser's steps. DFT ranked them without spin, apart from the few that had a search for lower states. The lowest in this cell needn't be the real surface's form, nor one that it can reach.", "known_errors": "This kind's check against measurements passed for structures, and missed for energies and levels. In r²SCAN+rVV10, 25 bond lengths of adatoms on metals, Si and Ge were off by a mean 1.3% (0.03 Å), and the commonest site was right in all 30 layers, though for I on Ni(100) the lowest structure was a rebuilt one, and not the measured overlayer. It overbound H, O, Cl and I on metals by a mean 12% of the bond to the free atom (0.41 eV in 14 cases, against a mark of 8%), and by 28% in the four with a halogen. On those 14, rev-vdW-DF2 erred by 12% and RPBE by 5%. They take the lowest calculated coverage, which can be below the measured one. In r²SCAN+rVV10, eight changes of a work function, ionisation energy or electron affinity were off by a mean 38% (0.51 eV, against a mark of 25%), and 11 of 12 measured signs were right. The largest error was 87% (2.6 eV), for O on diamond, where the search found a rebuilt layer that the real surface needn't have. Against nine measured enthalpies of reactions among main-group gases, the bare electronic energies were off by a mean 2% (0.16 eV) in r²SCAN+rVV10, 8% in RPBE, 5% in rev-vdW-DF2 and 2% in HSE06. Against four of tungsten's fluorides, which also lack spin–orbit coupling, r²SCAN+rVV10 overbound by a mean 7% (0.9 eV). Removal energies haven't been checked against measurements, and aren't etch rates. They can jump by several eV between coverages, with how well the hole heals. Of about 1,600 whose remaining atoms another calculation also reached, a fifth were over 10% lower with the rest in its lowest known form. RPBE's removal energies can be far below the others'. In one test each on Si, TiN and HfO₂, relaxing the slabs in RPBE at its own volume raised them by 1, 5 and 19% (up to 0.65 eV), which closed under a fifth of that difference. A second search, twice as hard and from another seed, ended over 0.05 eV a cell above or below the first in 3 of 78 plain overlayers, and in 33 of 76 rebuilt layers. Those 33 differed by a median 3% of the mean reaction energy (0.04 eV), and four by over 10%. On the same structures and one k-point, VASP differed from our DFT code by a mean 0.7% in both 173 reaction energies (0.01 eV) and 100 removal energies (0.03 eV).", "lowest_structure_in_r²SCAN+rVV10": "The added atoms lie on the surface, and break none of its back bonds.", "reaction_energies_eV (negative is downhill)": [{"reaction": "1/2 Br₂(g) → Br(surface)", "mean_from_the_starting_surface": {"r²SCAN+rVV10": -2.02, "RPBE": -1.16, "rev-vdW-DF2": -1.73}, "methods_on_its_sign": "they agree", "mean_from_1_to_3_in_the_cell": {"r²SCAN+rVV10": -1.98, "RPBE": -1.11, "rev-vdW-DF2": -1.69}}, {"reaction": "Br(g) → Br(surface)", "mean_from_the_starting_surface": {"r²SCAN+rVV10": -3.19, "RPBE": -2.27, "rev-vdW-DF2": -2.97}, "methods_on_its_sign": "they agree"}, {"reaction": "HBr(g) → Br(surface) + 1/2 H₂(g)", "mean_from_the_starting_surface": {"r²SCAN+rVV10": -1.5, "RPBE": -0.68, "rev-vdW-DF2": -1.29}, "methods_on_its_sign": "they agree"}], "taking_off_an_atom": {"about": "The energy to take one atom of the surface into the gas, alone or with ligands from within 5 Å. PET-MAD-S ranked up to 12 unlike atoms that have enough within that reach, mostly with only their own and the nearest others, and DFT relaxed what the easiest of those left behind. That had no further search, so each value is an upper bound on its reaction's energy in this cell. A lone atom was taken from a modified site. Bonds and moves are net changes, since a like atom can drop into the hole. Only these products were tried.", "from_this_surface": [{"leaves_as": "Ir(g)", "its_unpaired_electrons_in_r²SCAN+rVV10": 3, "energy_eV": {"r²SCAN+rVV10": 8.48, "RPBE": 7.02, "rev-vdW-DF2": 8.46}, "methods_on_the_sign": "they agree", "bonds_cut": {"Ir–Ir": 9, "Ir–Br": 1}, "net_bonds_gained_by_the_rest": {"Ir–Br": -1}, "atoms_tried": 2, "largest_move_of_the_rest_Å": 1.25}, {"leaves_as": "IrBr₃(g)", "its_unpaired_electrons_in_r²SCAN+rVV10": 2, "energy_eV": {"r²SCAN+rVV10": 9.01, "RPBE": 5.77, "rev-vdW-DF2": 8.2}, "methods_on_the_sign": "they agree", "bonds_cut": {"Ir–Ir": 9, "Ir–Br": 8}, "its_ligands": "It had 1 of its 3 ligands, and took 2 from other atoms.", "atoms_tried": 3, "largest_move_of_the_rest_Å": 0.07}], "from_the_starting_surface": [{"leaves_as": "Ir(g)", "its_unpaired_electrons_in_r²SCAN+rVV10": 3, "energy_eV": {"r²SCAN+rVV10": 9.39, "RPBE": 8.04, "rev-vdW-DF2": 9.35}, "methods_on_the_sign": "they agree", "bonds_cut": {"Ir–Ir": 9}, "atoms_tried": 1, "largest_move_of_the_rest_Å": 0.05}]}, "the_modified_layer": {"about": "All in r²SCAN+rVV10, as means over each group. For the surface's own atoms, two numbers are the values before and after the modification. Bonds are judged by distance. A back bond joins two of the starting surface's atoms, other than H and terminal groups, and counts as broken once it's 25% longer or another atom has gone into it. ICOHP (more negative for a stronger covalent bond, and not a bond energy) and the bond order ICOBI come from our DFT code's own, still provisional projection, and compare only between bonds of the same elements. Bader's charges are left out where their basins are in doubt. Löwdin's depend on the projection, and show only trends.", "added_atoms": [{"atoms": "3 Br, bonded to 3 Ir, in an fcc hollow", "height_over_those_Å": 2.08, "Bader_charge_e": -0.25, "Löwdin_charge_e": -0.13, "Br–Ir": {"length_Å": 2.623, "ICOHP_eV": -1.62, "ICOBI": 0.26}}], "lowest_and_highest_added_atom_over_the_starting_top_Å": [2.08, 2.08], "mean_distance_to_the_nearest_like_added_atom_Å": {"Br": 4.69}, "the_surface's_atoms": [{"atoms": "9 Ir, bonded to 1 Br of the added atoms", "rise_Å": 0.0, "Bader_charge_e": [-0.07, 0.02], "change_of_Löwdin_charge_e": 0.05, "back_bonds_an_atom": {"before": 9.0, "kept": 9.0}, "kept_back_bonds": {"to": "Ir", "length_Å": [2.699, 2.705], "ICOHP_eV": [-1.53, -1.47], "ICOBI": [0.277, 0.256]}}], "broken_back_bonds_in_the_cell": 0}, "levels_eV": {"work_function_before_and_after": {"r²SCAN+rVV10": [5.65, 4.68], "RPBE": [5.36, 4.42], "rev-vdW-DF2": [5.77, 4.74]}, "its_change": {"r²SCAN+rVV10": -0.97, "RPBE": -0.94, "rev-vdW-DF2": -1.03}}, "other_structures": {"others_that_r²SCAN+rVV10_relaxed_to_within_0.01_to_0.2_eV_a_cell": 2, "some_with_other_sites_or_bonds (which needn't be the next lowest)": [{"r²SCAN+rVV10_energy_above_this_one_eV_a_cell": 1.58, "added_atoms": "3 Br bonded to 3 Ir. Broken bonds of the surface's own: 24. New ones: 24."}]}, "structure": {"about": "Relaxed in r²SCAN+rVV10, in Cartesian Å, and without its 36 deepest atoms.", "cell": [[9.391, 0.0, 0.0], [-4.695, 8.133, 0.0], [0.0, 0.0, 28.0]], "added": ["Br 7.06 1.33 12.88", "Br -0.03 5.42 12.88", "Br 2.36 1.38 12.88"], "others": ["Ir -3.16 8.08 10.81", "Ir 1.63 5.42 10.81", "Ir 6.23 2.77 10.81", "Ir 1.57 8.11 10.79", "Ir -0.80 4.06 10.79", "Ir -0.76 1.34 10.79", "Ir -0.80 6.79 10.79", "Ir 1.57 2.73 10.79", "Ir 3.93 1.37 10.79", "Ir 3.93 4.09 10.78", "Ir 6.23 5.42 10.78", "Ir 3.93 6.75 10.78", "Ir 0.77 1.35 8.64", "Ir -1.56 8.12 8.64", "Ir 5.46 1.36 8.64", "Ir 0.79 4.05 8.64", "Ir -1.56 2.72 8.64", "Ir 0.79 6.79 8.64", "Ir 5.49 4.05 8.63", "Ir 3.11 5.42 8.63", "Ir -3.91 6.79 8.63", "Ir 7.82 0.01 8.61", "Ir 3.13 2.71 8.61", "Ir -1.56 5.42 8.61"]}, "run_times": ["r²SCAN+rVV10 relaxation of the starting surface in our DFT code, with other functionals' single points (60 atoms): 1,848 s on 16 vCPUs (AMD EPYC).", "r²SCAN+rVV10 relaxations of a gas in our DFT code, with other functionals' single points, 6 runs (1 to 4 atoms): 29 to 2,456 s each on 8 vCPUs (AMD EPYC).", "relaxations with the treatment undone, on the learned potential PET-MAD-S (1.6): 28 s on 32 vCPUs (Intel Xeon).", "r²SCAN+rVV10 relaxations of the surfaces that products leave behind, in our DFT code, with other functionals' single points, 2 runs (59 atoms): 1,747 to 5,724 s each on 32 vCPUs (Intel Xeon).", "basin hopping on the learned potentials PET-MAD-XS and PET-MAD-S (1.6), 2 runs (63 atoms): 438 to 500 s each on 16 vCPUs (AMD EPYC, Intel Xeon).", "r²SCAN+rVV10 relaxations of a coverage's candidates in our DFT code, with other functionals' single points (63 atoms): 12,189 s on 32 vCPUs (Intel Xeon).", "relaxations with a learned potential, and not DFT (63 atoms): 2 s on one shared H100."]}